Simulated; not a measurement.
{"formula": "Cs2Si2Se5", "space_group": "C2/c", "property": "spin–orbit splittings at the band edges", "method": {"name": "r²SCAN with spin–orbit coupling", "program": "dft", "known_error": "In our tests on 11 semiconductors with no atom heavier than tellurium, r²SCAN's split-off energies were typically 5% under the measured ones (in Carrier and Wei, arXiv:cond-mat/0403409), while its gaps are usually too narrow, and its spin splittings have had only one test against measurement (Sakano et al., arXiv:1205.3005)."}, "notes": ["The bands, and so the gap, were made self-consistent with spin–orbit coupling, with no atom moved.", "The crystal has an inversion, which with time reversal keeps every level twofold, so no band's spins are split.", "Coordinates of k are in the reciprocal axes of the conventional cell.", "The remaining notes are on the crystal's structure and ground state.", "The gap in r²SCAN+rVV10 is typically 20 to 30% too narrow, by our tests."], "values": {"r²SCAN_gap_without_the_coupling_eV": 3.05, "r²SCAN_gap_with_the_coupling_eV": 3.03, "valence_top_at": "near k = (0.08, 0, −0.38)", "conduction_bottom_at": "Γ", "valence_spin_splitting_meV": 0, "valence_spin_splitting_coefficient_α_eV_Å": 0, "conduction_spin_splitting_meV": 0, "conduction_spin_splitting_coefficient_α_eV_Å": 0}, "structure": {"cell": {"a": 16.11, "b": 16.287, "c": 9.711, "beta": 107.66}, "sites": [["Cs", "8f", 0.135, 0.0704, 0.1424], ["Cs", "8f", 0.1517, 0.3638, 0.3802], ["Si", "8f", 0.0634, 0.2049, 0.6217], ["Si", "8f", 0.1059, 0.3682, 0.8994], ["Se", "4e", 0, 0.5494, 0.25], ["Se", "4e", 0, 0.8815, 0.25], ["Se", "8f", 0.0442, 0.2833, 0.0313], ["Se", "8f", 0.114, 0.1309, 0.4777], ["Se", "8f", 0.1715, 0.2842, 0.7698], ["Se", "8f", 0.2054, 0.4411, 0.0525]], "relaxed_in": "r²SCAN+rVV10", "starting_structure": "a calculated one from the Materials Project"}, "ground_state": {"method": "r²SCAN+rVV10", "program": "dft", "energy_above_hull_meV_per_atom": 0, "magnetic_order": "none"}, "notes_on_the_results": {"notes": ["Without the coupling, neither edge is a threefold level that lies clear of the other bands, so no split-off energy is given."]}, "run_times": {"this_property": ["r²SCAN single point, 2 runs (36 atoms): 9 s (12 k-points) and 66 s (36 k-points) on 16 vCPUs (AMD EPYC).", "r²SCAN single point with band energies, 2 runs (36 atoms, 12 k-points): 20 s (bands at 17 k-points) and 48 s (bands at 50 k-points) on 16 vCPUs.", "r²SCAN+SOC single point with band energies (36 atoms, 12 k-points, with a search for the band edges over many further k-points): 60 s on 16 vCPUs (AMD EPYC).", "Together these used 54 vCPU-minutes."]}}